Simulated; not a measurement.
{"formula": "Pd6Bi2Te", "space_group": "Immm", "property": "Bader charges", "method": {"name": "r²SCAN, with Bader's analysis of the density", "program": "our DFT code", "known_error": "In our tests on over 100 crystals, our DFT code's and VASP's mean charges of an element differed by 0.01 e in the median, and by about 0.3 e at most, in perchlorates, where our DFT code's match a calculation with all the electrons."}, "notes": ["A Bader charge is not an oxidation state: in a salt it's usually smaller, and in an alloy it also counts how the atoms share the space.", "Our own script averages the atoms' charges, and gives any maximum of the density on a bond between two like atoms of a non-metal or metalloid to those atoms.", "Electrons between the atoms, as in an electride, count as an atom's unless the density has a maximum there.", "The values leave out spin–orbit coupling."], "values": {"mean_charges_e": {"Pd": -0.21, "Bi": 0.51, "Te": 0.26}, "mean_basin_volumes_Å3": {"Pd": 18.7, "Bi": 21.7, "Te": 21.1}}, "structure": {"cell": {"a": 3.44, "b": 7.75, "c": 13.239}, "sites": [["Pd", "4g", 0, 0.2212, 0], ["Pd", "8l", 0, 0.2065, 0.3342], ["Bi", "4i", 0, 0, 0.165], ["Te", "2c", 0.5, 0.5, 0]], "relaxed_in": "r²SCAN", "starting_structure": "a calculated one from the Alexandria database"}, "ground_state": {"method": "r²SCAN", "program": "our DFT code", "energy_above_hull_meV_per_atom": 103, "magnetic_order": "none"}, "run_times": {"this_property": ["Our DFT code, r²SCAN single point with Bader charges (9 atoms, 540 k-points): 69 s on 4 vCPUs (Intel Xeon)."]}}